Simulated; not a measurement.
{"formula": "Ta6VW", "space_group": "Cmmm", "property": "Bader charges", "method": {"name": "r²SCAN, with Bader's analysis of the density", "program": "our DFT code", "known_error": "In our tests on over 100 crystals, our DFT code's and VASP's mean charges of an element differed by 0.01 e in the median, and by about 0.3 e at most, in perchlorates, where our DFT code's match a calculation with all the electrons."}, "notes": ["Sites are numbered by element in the order of the structure's list, and are given only where an element's atoms differ by 0.05 e or more.", "A Bader charge is not an oxidation state: in a salt it's usually smaller, and in an alloy it also counts how the atoms share the space.", "Our own script averages the atoms' charges, and gives any maximum of the density on a bond between two like atoms of a non-metal or metalloid to those atoms.", "Electrons between the atoms, as in an electride, count as an atom's unless the density has a maximum there.", "The values leave out spin–orbit coupling.", "The remaining notes are on the crystal's structure and ground state.", "r²SCAN can give a metal moments that are too large, or that the real one lacks, and can choose the wrong order."], "structure": {"cell": {"a": 6.517, "b": 9.237, "c": 4.601}, "sites": [["Ta", "4e", 0.25, 0.25, 0], ["Ta", "4h", 0.2531, 0, 0.5], ["Ta", "4j", 0, 0.2468, 0.5], ["V", "2a", 0, 0, 0], ["W", "2b", 0.5, 0, 0]], "relaxed_in": "r²SCAN", "starting_structure": "a calculated one from the Alexandria database"}, "values": {"mean_charges_e": {"Ta": 0.1, "V": 0.48, "W": -1.06}, "charges_of_unlike_sites_e": {"Ta1": 0.16, "Ta2": 0.18, "Ta3": -0.05}, "mean_basin_volumes_Å3": {"Ta": 17.5, "V": 12.7, "W": 20.9}}, "ground_state": {"method": "r²SCAN", "program": "our DFT code", "energy_above_hull_meV_per_atom": 58, "magnetic_order": "antiferromagnetic"}, "run_times": {"this_property": ["Our DFT code, r²SCAN single point with Bader charges (16 atoms, 336 k-points, spin-polarised): 81 s on 16 vCPUs (AMD EPYC)."]}}